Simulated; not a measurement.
{"formula": "SrPd5Au7", "space_group": "Imm2", "property": "plasma frequency and Fermi velocity", "method": {"name": "r²SCAN", "program": "The DFT code and BoltzTraP2 26.3.1", "known_error": "In our tests on 28 metals, its plasma frequencies missed the measured ones by 13% in the median and were mostly too high, most of all in the magnets Fe and FeSn, at 1.7 and 2.6 times the measured."}, "notes": ["BoltzTraP2 interpolated the bands from 991 irreducible k-points. The sums over the Fermi surface are at 300 K, without spin–orbit coupling. The plasma frequency is Drude's, unscreened. All electrons are taken to have one mean free path λ, which isn't calculated. Correlations that make electrons heavier are left out."], "structure": {"cell": {"a": 5.475, "b": 9.284, "c": 9.271}, "sites": [["Sr", "2a", 0, 0, 0], ["Pd", "2b", 0, 0.5, 0.2681], ["Pd", "8e", 0.2501, 0.2495, 0.7501], ["Au", "2a", 0, 0, 0.3447], ["Au", "2a", 0, 0, 0.6621], ["Au", "2b", 0, 0.5, 0.7218], ["Au", "4d", 0, 0.284, 0.4987], ["Au", "4d", 0, 0.3459, 0.0012]], "relaxed_in": "r²SCAN", "starting_structure": "a calculated one from the Alexandria database"}, "values": {"plasma_frequency_eV": 4.21, "rms_fermi_velocity_1e5_m_per_s": 5.48, "resistivity_times_mean_free_path_1e-16_ohm_m2": 16.7, "lowest_plasma_frequency_eV": 3.99, "highest_plasma_frequency_eV": 4.34, "resistivity_times_mean_free_path_along_best_axis_1e-16_ohm_m2": 15.0, "resistivity_times_mean_free_path_along_worst_axis_1e-16_ohm_m2": 20.9}, "ground_state": {"method": "r²SCAN", "program": "dft", "energy_above_hull_meV_per_atom": 39, "magnetic_order": "none"}, "notes_on_the_results": {"notes": ["The plasma frequency is 4.34 eV along b, 4.28 along a and 3.99 along c, with a root mean square of 4.21. On their own k-mesh, these sums have 0.41 states per eV and atom at the Fermi level.", "The resistivity times λ is 15.0 × 10⁻¹⁶ Ω m² along a, 15.4 along b and 20.9 along c, with a harmonic mean of 16.7."]}, "run_times": {"this_property": ["r²SCAN single point with band energies, 8 runs (13 atoms, 180 k-points): from 29 s (bands at 59 k-points) to 1.7 min (bands at 495 k-points) on 16 vCPUs, summing to 7.8 min.", "BoltzTraP2, band interpolation and Boltzmann transport, 4 runs (13 atoms, 8 bands): from 7 s (59 irreducible k-points) to 13 s (991 irreducible k-points) on 4 vCPUs (AMD EPYC), summing to 36 s.", "Together these used 2.1 vCPU-hours."]}}